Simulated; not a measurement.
{"formula": "TiV5(PO4)6", "space_group": "P1", "property": "effective masses", "method": {"name": "r²SCAN+U without spin–orbit coupling or phonons, as the bare bands' conductivity masses, averaged over each edge's carriers at 300 K", "program": "The DFT code and BoltzTraP2 26.3.1", "known_error": "Our tests don't cover masses that fail their checks, or that are from a gap under 0.1 eV."}, "notes": ["Values are capped at 50 mₑ. A heavier mass is only rough, and the interpolation's noise can make it far too light.", "These masses can depend strongly on the U, and with the same U two codes differed by a quarter in one of our tests. Real carriers in such a crystal may hop as small polarons, which are left out.", "The remaining notes are on the crystal's structure and ground state.", "In our tests on oxides, the gap in r²SCAN with a U missed measured ones by 0.5 eV on average, and was about as often too wide as too narrow.", "r²SCAN+U can choose the wrong magnetic order, or give one to a crystal that really has none.", "With a U, an order of the d orbitals can distort a crystal far more than it really does."], "caution": "Some of these results are doubtful; see the notes after them.", "values": {"electron_mass_mₑ": null, "hole_mass_mₑ": null}, "structure": {"cell": {"a": 8.39, "b": 8.443, "c": 8.474, "alpha": 60.68, "beta": 61.01, "gamma": 61.14}, "sites": [["Ti", "1a", 0, 0, 0], ["V", "1a", 0.1453, 0.1417, 0.1455], ["V", "1a", 0.2886, 0.2832, 0.2855], ["V", "1a", 0.5004, 0.5026, 0.504], ["V", "1a", 0.6455, 0.6431, 0.6444], ["V", "1a", 0.7887, 0.7827, 0.7872], ["P", "1a", 0.0998, 0.6845, 0.3944], ["P", "1a", 0.1892, 0.6001, 0.8952], ["P", "1a", 0.3958, 0.099, 0.6871], ["P", "1a", 0.6, 0.8901, 0.1881], ["P", "1a", 0.6878, 0.3923, 0.1012], ["P", "1a", 0.8929, 0.1866, 0.6006], ["O", "1a", 0.0361, 0.6427, 0.8216], ["O", "1a", 0.0519, 0.2028, 0.404], ["O", "1a", 0.0799, 0.8872, 0.2366], ["O", "1a", 0.1388, 0.7587, 0.9674], ["O", "1a", 0.1416, 0.5315, 0.325], ["O", "1a", 0.2047, 0.4011, 0.0522], ["O", "1a", 0.2362, 0.0772, 0.888], ["O", "1a", 0.2537, 0.6487, 0.4641], ["O", "1a", 0.3269, 0.1393, 0.5326], ["O", "1a", 0.3893, 0.5931, 0.7387], ["O", "1a", 0.4018, 0.0464, 0.207], ["O", "1a", 0.4597, 0.2558, 0.6534], ["O", "1a", 0.5345, 0.321, 0.1381], ["O", "1a", 0.5555, 0.8987, 0.7027], ["O", "1a", 0.5931, 0.7312, 0.3876], ["O", "1a", 0.6436, 0.8199, 0.0354], ["O", "1a", 0.6516, 0.4537, 0.2577], ["O", "1a", 0.703, 0.553, 0.9003], ["O", "1a", 0.7357, 0.3853, 0.5928], ["O", "1a", 0.7603, 0.9624, 0.1406], ["O", "1a", 0.8224, 0.0318, 0.6431], ["O", "1a", 0.89, 0.2338, 0.0773], ["O", "1a", 0.8967, 0.6995, 0.553], ["O", "1a", 0.9654, 0.1361, 0.7605]], "relaxed_in": "r²SCAN+U (U = 1.4 eV on Ti and 1 eV on V)", "starting_structure": "a calculated one from the Materials Project"}, "ground_state": {"method": "r²SCAN+U", "program": "dft", "energy_above_hull_meV_per_atom": 32, "magnetic_order": "antiferromagnetic", "kind_of_order_is_decided_in_this_method": false}, "notes_on_the_results": {"notes": ["Carrier masses, by BoltzTraP2 on the DFT code's bands in r²SCAN+U without spin–orbit coupling, whose gap is 0.06 eV. They are averaged over the carriers in all of a band edge's valleys at 300 K, with one relaxation time. The figures in these notes are only a guide, and aren't given as values.", "Electrons: 10.5 mₑ along [11−1], 150 along [1−1−1] and 590 at 2° from [1−11], with a harmonic mean of 28.9. Their density-of-states mass, with all bands and valleys, is 10.7 mₑ. At the edge's own wavevector, the next band of its spin lies 1.20 eV higher. Among the states within 0.1 eV of the edge, that vertical distance falls to about 1.14 eV.", "Holes: 6.81 mₑ at 5° from [11−1], 72 at 4° from [1−11] and 1900 along [1−1−1], with a harmonic mean of 18.6. Their density-of-states mass, with all bands and valleys, is 11.6 mₑ. At the edge's own wavevector, the next band of its spin lies 0.20 eV lower. Among the states within 0.1 eV of the edge, that vertical distance falls to about 0.14 eV.", "The magnetic cell is twice as large as the crystal's primitive cell. That folds the bands, so the next band can be the same one, brought from another wavevector.", "With a gap under 0.1 eV the masses are unsure, since a slight error in the levels could close it, or change a light mass greatly.", "The remaining notes are on the crystal's structure and ground state.", "The crystal's structure is within 0.1 Å of space group R3.", "The crystal's relaxation began in space group R3 with 36 atoms in the primitive cell, and didn't keep that symmetry.", "The magnetic order is undecided, since the lowest states are too close to rank with confidence."]}, "run_times": {"this_property": ["r²SCAN+U single point with band energies, 7 runs (72 atoms, 108 k-points, spin-polarised): from 3.7 min (bands at 1 k-point) to 13 min (bands at 160 k-points) on 16 vCPUs (AMD EPYC), summing to 68 min.", "BoltzTraP2, band interpolation and Boltzmann transport (72 atoms, 14 bands, 159 irreducible k-points): 5 s on 4 vCPUs (AMD EPYC).", "Together these used 18 vCPU-hours."]}}